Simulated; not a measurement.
{"film": "amorphous In–Ga–Zn oxide (In:Ga:Zn = 1:1:2)", "defect": "one added H", "method": "Plane-wave PAW DFT in VASP 6.6.1, with the potentials In_d, Ga_d_GW, Zn, O and H, at 450 eV, in a periodic amorphous cell of about 72 metal atoms, made self-consistent at the one k-point (¼, ¼, ¼). Each run begins with a rough one in PBEsol, which in a charged cell gives a BRMIX warning, as it starts from neutral atoms. Every run is a single point at a structure that r²SCAN relaxed in our DFT code, in a cell that a learned potential had quenched. A defect's structure is a minimum from a search about one site. It needn't be the lowest there, nor its charge the stable one. The cell has one defect for about 100 O, and a uniform background cancels any charge. Its O are matched to the perfect film's by the least movement, which also names any vacant site, and a distance from the defect is from the nearest of that site and its H. r²SCAN and LAK are meta-GGAs, and HSE06 is a screened hybrid. A quadrupole coupling, as NMR sees it, is C_Q = eQV_zz/h, where V_zz is the largest principal value in size of the electric field gradient at the nucleus, with the atoms at rest and no spin. η is that tensor's asymmetry, from 0 to 1, and near 1 the sign of C_Q means little. Q is 2.85783 for ²H, −25.58 for ¹⁷O, 772 for ¹¹⁵In, 107 for ⁷¹Ga and 122 for ⁶⁷Zn, in mb (Pyykkö, Mol. Phys. 116, 1328, 2018), the last good to 8%. The cores are frozen, so their polarisation is left out. The atoms described are any H, any hydroxyl's O, the nearest metal to any H on metal and, where electrons are trapped, the nearby metal or pair of metals whose spheres gain most s electrons in r²SCAN. Beside an H, those must also match the metals that hold the electrons in our DFT code. If that leaves no O or no metal, the most changed one is added, which is that within 4 Å whose 1s level the defect moves most, up or down. In, Ga and Zn count as bonded to O within 2.65, 2.35 and 2.5 Å, and to H within 2.45, 2.2 and 2.25, and H to O within 1.3.", "film's_making": "The film is modelled by 8 cubic, periodic and stoichiometric cells of 162 atoms, with no surface and no hydrogen of their own. A learned potential cooled each from a melt, at 30 K/ps from 1,900 to 700 K, at no pressure. Most compositions were cooled more slowly, but those like this one then tend to crystallise. r²SCAN relaxed the cells to zero pressure, though a cube keeps a shear stress of about 1 GPa, and aged them: it put a vacancy (neutral, and +2) or a proton at each O, or a hydride beside each metal atom, relaxed, undid that and relaxed again, and kept any form that was over 0.04 eV lower with no O–O or metal–metal bond. A wider search can still find lower ones. A sputtered or ALD film isn't made so, and its structure may differ.", "known_errors": "Against PySCF's r²SCAN with all electrons in 11 small molecules, the gradients at In, Ga and Zn were on average 10 to 12% too small with the usual potentials, and 2 to 4% with semicore ones, which free the next s and p shells. With either they were about 4% too small at O, and 3% too large at H. In four cells of amorphous InGaZnO₄, semicore potentials raised In's by 10%, Ga's by 9% and Zn's by 4%. No value here is corrected for that. In five defects' cells with the usual potentials, a cutoff of 600 eV or four k-points moved an element's in r²SCAN by under 1% on average. No larger cell was tried, and no second code has repeated a film.", "lab_check": "Against seven measured couplings of Zn, Ga and O in crystalline oxides and hydroxides, r²SCAN's median miss was 20%, which misses our bar of 15%, LAK's 20% and HSE06's 18%. r²SCAN's were 20 to 26% too small at three Ga, 43% at the one Zn, and up to 17% too large at three O. With semicore potentials, which we tried afterwards, its median miss was 18%. We found none at In or H, or in a film.", "series": "Quadrupole couplings: added H atoms in amorphous In–Ga–Zn oxide (In:Ga:Zn = 1:1:2)", "cell": {"name": "cell 3, site 122", "atoms_with_no_defect": "In18 Ga18 Zn36 O90", "side_Å": 12.61, "film's_density_g/cm³": 5.67}, "charge": "−1", "hydrogen_is": "a hydroxyl", "atoms_within_4_Å_of_the_defect_or_described_below,_by_their_numbers_in_this_cell,_xyz_in_Å": "H 162: 0.00 0.00 0.00; O 112: -0.14 0.83 -0.49; Ga 31: -1.84 1.24 0.55; O 150: -2.20 -0.70 0.19; Zn 68: -0.46 -0.16 -2.33; Zn 46: 1.53 1.92 0.34; Zn 55: 1.47 -1.37 1.53; O 141: 1.67 0.61 1.84; O 122: -1.32 0.71 2.30; O 79: -0.54 -2.04 -1.94; O 156: 0.41 -2.77 0.85; In 17: -1.55 -2.68 -0.20; O 157: 3.04 1.15 -0.68; Zn 62: 0.38 0.71 3.27; O 138: 1.38 -0.39 -3.12; Zn 67: 2.18 1.24 -2.45; O 155: -1.70 3.10 0.78; O 74: 0.62 2.50 -2.67; In 15: -2.69 -0.99 2.43; O 86: 3.01 -2.28 -1.07; Zn 47: 3.86 -0.66 -0.38; O 97: 3.44 -1.20 1.51; O 80: -2.28 2.62 -1.96", "about_this_form": ["In r²SCAN this form's highest filled level lies over the conduction edge or within 0.3 eV of it, so in a larger cell the band may take its electrons.", "Its H is bonded as at charge +1, and metals nearby trap the two further electrons. Except in Ga-rich films with no In, such forms nearly always lie over their site's form at +1 in HSE06, even with the Fermi level at the conduction edge."], "nuclei": [{"nucleus": "²H of atom 162", "is": "a hydroxyl's H", "neighbours_(and_how_many_O_each_metal_has)": "nearest O at 0.969 and 2.32 Å; its O has Ga at 2.04 Å (5 O), Zn at 2.12 Å (4 O), Zn at 2.16 Å (4 O)", "C_Q_MHz": {"r²SCAN": 0.295, "LAK": 0.296, "HSE06": 0.298}, "η": {"r²SCAN": 0.02, "LAK": 0.02, "HSE06": 0.02}}, {"nucleus": "¹⁷O of atom 112", "is": "a hydroxyl's O", "neighbours_(and_how_many_O_each_metal_has)": "Ga at 2.04 Å (5 O), Zn at 2.12 Å (4 O), Zn at 2.16 Å (4 O); H at 0.969 Å", "from_the_defect_Å": 0.97, "in_the_perfect_film": "Ga at 1.84 Å (5 O), Zn at 1.91 Å (4 O), Zn at 1.97 Å (4 O)", "moved_from_there_Å": 0.12, "in_the_perfect_film_in_r²SCAN": {"C_Q_MHz": 6.21, "η": 0.21}, "C_Q_MHz": {"r²SCAN": -5.87, "LAK": -6.27, "HSE06": -5.87}, "η": {"r²SCAN": 0.25, "LAK": 0.23, "HSE06": 0.25}}, {"nucleus": "¹¹⁵In of atom 15", "is": "a metal with a share of the trapped electrons", "neighbours": "O at 2.18, 2.19, 2.31 and 2.32 Å; nearest metal In at 2.89 Å", "from_the_defect_Å": 3.76, "in_the_perfect_film": "O at 2.08, 2.11, 2.12, 2.12 and 2.16 Å; nearest metal Ga at 2.94 Å", "moved_from_there_Å": 0.29, "s_electrons_gained_in_r²SCAN": 0.19, "in_the_perfect_film_in_r²SCAN": {"C_Q_MHz": 108, "η": 0.71}, "C_Q_MHz": {"r²SCAN": -274, "LAK": -292, "HSE06": -298}, "η": {"r²SCAN": 0.16, "LAK": 0.14, "HSE06": 0.14}}], "other_atoms_within_4_Å": {"columns": "the atom (and its neighbours), its distance from the defect in Å, C_Q in MHz in the perfect film in r²SCAN, the same here in r²SCAN, LAK and HSE06, and η here in r²SCAN", "rows": ["Ga 31 (5 O) 2.29 -19.9 -14.4 -14.7 -15.0 0.98", "O 150 (In2GaZn) 2.32 3.26 -3.57 -3.42 -3.73 0.36", "Zn 68 (4 O) 2.38 18.9 -18.4 -18.7 -19.2 0.24", "Zn 46 (4 O) 2.48 -15.1 -24.9 -25.1 -26.0 0.76", "Zn 55 (4 O) 2.53 -32.2 35.2 35.8 -36.2 0.95", "O 141 (GaZn3) 2.56 -1.15 -1.20 -1.10 -1.27 0.26", "O 122 (InGaZn2) 2.74 2.23 -2.22 -2.12 -2.32 0.88", "O 79 (In2GaZn) 2.87 1.27 1.59 1.39 1.75 0.47", "O 156 (In2Zn) 2.93 4.74 5.76 5.41 6.00 0.31", "In 17 (5 O) 3.10 189 -276 -275 -293 0.62", "O 157 (Zn4) 3.32 -2.43 2.23 2.14 2.29 0.93", "Zn 62 (4 O) 3.37 -23.7 -18.4 -18.6 -19.4 0.35", "O 138 (InZn3) 3.43 2.54 -2.04 -1.88 -2.14 0.89", "Zn 67 (4 O) 3.51 15.2 14.6 14.8 14.8 0.71", "O 155 (InGaZn, was InGaZn2) 3.62 3.58 4.41 4.17 4.61 0.45", "O 74 (GaZn2) 3.71 5.12 5.05 4.69 5.22 0.47", "O 86 (In2Zn, was In2GaZn) 3.92 2.57 4.48 4.17 4.69 0.45", "Zn 47 (4 O) 3.93 24.4 21.8 22.3 22.1 0.19", "O 97 (GaZn3) 3.95 0.98 1.30 1.29 1.30 0.39", "O 80 (Ga2Zn) 3.99 4.50 3.81 3.63 3.92 0.84"]}, "run_times": ["r²SCAN ground state, with core levels and field gradients, in VASP, 2 runs (162 to 163 atoms): 491 to 514 s each on 16 vCPUs (Intel Xeon).", "LAK ground state, with core levels and field gradients, in VASP (163 atoms): 919 s on 16 vCPUs (AMD EPYC).", "HSE06 ground state, with core levels and field gradients, in VASP (163 atoms): 2,986 s on 16 vCPUs (Intel Xeon)."]}